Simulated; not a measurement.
{"formula": "PrNi4B", "space_group": "P6/mmm", "property": "electric field gradients and quadrupole couplings", "method": {"name": "r²SCAN", "program": "our DFT code", "known_error": "In our tests on 74 crystals, 83 quadrupole couplings of various elements lay typically 10% from the measured ones, and within 25% four times in five, though small ones can be far off."}, "notes": ["The gradients are for atoms at rest. Vzz is the tensor's principal value of largest size. A coupling is the size of eQVzz/h, for the isotope's tabulated quadrupole moment Q (Stone, IAEA, INDC(NDS)-0833, 2021). A site's number counts its element's sites in the structure's order.", "In our tests on five metals of lanthanides with 4f in the core, each relaxed in both codes, our DFT code's and VASP's gradients at atoms other than the lanthanide and Pt differed by up to a quarter, and small ones and their asymmetries by more.", "Any hyperfine field from the 4f moments of Pr is left out.", "The remaining notes are on the crystal's structure and ground state.", "Pr is calculated as trivalent, with its 4f electrons held in the core, so their moment and levels are left out. Its PAW file is pslibrary's, regenerated with an added f projector that was set by agreement with VASP."], "caution": "Some of these results are doubtful; see the notes after them.", "structure": {"cell": {"a": 5.056, "c": 6.917}, "sites": [["Pr", "1a", 0, 0, 0], ["Pr", "1b", 0, 0, 0.5], ["Ni", "2c", "1/3", "2/3", 0], ["Ni", "6i", 0.5, 0, 0.2938], ["B", "2d", "1/3", "2/3", 0.5]], "relaxed_in": "r²SCAN", "starting_structure": "a calculated one from the Materials Project"}, "values": {"sites": {"Pr1": {"Vzz_1e21_V_per_m2": null}, "Pr2": {"Vzz_1e21_V_per_m2": null}, "Ni1": {"Vzz_1e21_V_per_m2": -1.32, "asymmetry": 0.0, "isotope": "61Ni", "quadrupole_coupling_size_MHz": 5.15, "highest_NQR_line_MHz": 2.58}, "Ni2": {"Vzz_1e21_V_per_m2": -2.94, "asymmetry": 0.61, "isotope": "61Ni", "quadrupole_coupling_size_MHz": 11.5, "highest_NQR_line_MHz": 6.11}, "B": {"Vzz_1e21_V_per_m2": -0.44, "asymmetry": 0.0, "Vzz_axis": "along c", "isotope": "11B", "quadrupole_coupling_size_MHz": 0.432, "highest_NQR_line_MHz": 0.216}}}, "ground_state": {"method": "r²SCAN", "program": "our DFT code", "energy_above_hull_meV_per_atom": 0, "magnetic_order_without_4f_moments": "none"}, "notes_on_the_results": {"notes": ["In 10²¹ V/m², Vzz comes out as +13.3 (asymmetry 0.00) at Pr1 and +25.4 (asymmetry 0.00) at Pr2. That isn't given as a value, since the 4f electrons are frozen as a round shell, which leaves out their own gradient.", "By Löwdin's projections, B's p orbital along the axis of Vzz holds 1.01 electrons, and the two across it 0.90 each on average. These counts move charge from anions to cations, so they compare only between sites with like neighbours, and to about 0.03 electron. In our tests an imbalance of under 0.2 electron followed the gradient poorly.", "The gradient at Ni1 and Ni2 is less sure than the known error says. In our repeats of gradients over 0.3 × 10²¹ V/m² that passed our other checks, our DFT code's and VASP's sizes differed by over a quarter at 17 of 48 sites of Ni and 12 of 44 of Ir, against 4% of all others.", "At Ni1 and Ni2, a coarser mesh of k-points may change the gradient by up to a quarter, or by 0.04 × 10²¹ V/m² where it is small."]}, "run_times": {"this_property": ["Our DFT code, r²SCAN single point with electric field gradients (12 atoms, 1,521 k-points): 11 s on 16 vCPUs (AMD EPYC).", "Our DFT code, r²SCAN single point with electric field gradients (12 atoms, 700 k-points): 24 s on 4 vCPUs (AMD EPYC).", "Our DFT code, r²SCAN single point (12 atoms, 700 k-points): 29 s on 4 vCPUs (AMD EPYC).", "Together these used 6.5 vCPU-minutes."]}}